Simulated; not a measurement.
{"series": "A molecule breaks one of a surface atom's bonds (the etchant: HX; the proton's relay: none; the surface: Si(100)-(2×1), with one X on each dimer atom; the site: 1; the bond: to *SiX (a dimer bond); the atom's end groups: X; the atom's bonds to the solid: 3; the atom's replaced neighbours: 1 Ge)", "what_changes": "the halogen X", "about": "These values are gathered from the members' own records, and the series may have further members that aren't given here. A pair of members is compared in the methods that have both. The methods disagree on it if two put it in opposite orders, each by more than any stated margin, and it's otherwise too close to tell if one is within that margin. Signs are counted likewise. A percentage is null where the mean size is within the margin. Agreement between methods doesn't show that they're right.", "quantities": [{"quantity": "the barrier from the lowest earlier minimum on the surface to the saddle, in eV", "methods_and_checks": ["Plane-wave PAW DFT on slabs in the DFT code, with no zero-point terms. A learned potential proposed the structures, r²SCAN+rVV10 converged them, and any other method is a single point on those. Where 17 saddles from the same search were set against experiments, mostly for small molecules on silicon and metals, r²SCAN+rVV10's energy from the gas was off by 0.38 eV on average (70% of their mean size), and too low in 16. Against seven measured activation energies of eliminations from silanes, halodisilanes and germanes in the gas, r²SCAN+rVV10 with zero-point terms was off by 0.18 eV on average (8%), and missed our mark on the changes between like reactions (0.28 eV off, or about 100% of their mean size). On those molecules ωB97M-V (7%) and CCSD(T) (5%) met our marks. The highest step of one atom's removal didn't predict the measured activation energies of eight whole etches of Si and SiO₂, and missed our mark. Three of those, all by halogens or their atoms, had a stage for which no path to a stable product was found, and the other five were off by 0.8 eV on average (about 80%). RPBE has no dispersion term, so can put a state that dispersion binds, as it does a large adsorbed molecule, far too high. The methods' agreement is therefore also counted without it."], "members": [{"member": "F", "r²SCAN+rVV10": 1.56, "HSE06-D3(BJ)": 1.61, "rev-vdW-DF2": 1.46, "RPBE": 1.5, "ωB97M-V": 1.69}, {"member": "Cl", "note": "Its own record lists a doubt.", "r²SCAN+rVV10": 1.68, "HSE06-D3(BJ)": 1.84, "rev-vdW-DF2": 1.59, "RPBE": 2.28, "ωB97M-V": 1.9}], "agreement": {"margin": 0.03, "all methods but RPBE": {"on_each_member's_sign": {"agree": 2, "disagree": 0}, "on_each_pair's_order": {"agree": 1, "disagree": 0}}, "all methods": {"on_each_member's_sign": {"agree": 2, "disagree": 0}, "on_each_pair's_order": {"agree": 1, "disagree": 0}}, "HSE06-D3(BJ) against r²SCAN+rVV10": {"on_each_member's_sign": {"agree": 2, "disagree": 0}, "on_each_pair's_order": {"agree": 1, "disagree": 0}, "mean_difference": 0.105, "mean_absolute_difference_as_percent_of_the_mean_size": 6.5, "mean_absolute_difference_in_changes_between_members_as_percent_of_their_mean_size": 91.7}, "rev-vdW-DF2 against r²SCAN+rVV10": {"on_each_member's_sign": {"agree": 2, "disagree": 0}, "on_each_pair's_order": {"agree": 1, "disagree": 0}, "mean_difference": -0.095, "mean_absolute_difference_as_percent_of_the_mean_size": 5.9, "mean_absolute_difference_in_changes_between_members_as_percent_of_their_mean_size": 8.3}, "ωB97M-V against r²SCAN+rVV10": {"on_each_member's_sign": {"agree": 2, "disagree": 0}, "on_each_pair's_order": {"agree": 1, "disagree": 0}, "mean_difference": 0.175, "mean_absolute_difference_as_percent_of_the_mean_size": 10.8, "mean_absolute_difference_in_changes_between_members_as_percent_of_their_mean_size": 75.0}, "RPBE against r²SCAN+rVV10": {"on_each_member's_sign": {"agree": 2, "disagree": 0}, "on_each_pair's_order": {"agree": 1, "disagree": 0}, "mean_difference": 0.27, "mean_absolute_difference_as_percent_of_the_mean_size": 20.4, "mean_absolute_difference_in_changes_between_members_as_percent_of_their_mean_size": 550.0}}}, {"quantity": "the largest rise on the whole way from the reactants to the products, any desorption included, in eV", "methods_and_checks": ["Plane-wave PAW DFT on slabs in the DFT code, with no zero-point terms. A learned potential proposed the structures, r²SCAN+rVV10 converged them, and any other method is a single point on those. Where 17 saddles from the same search were set against experiments, mostly for small molecules on silicon and metals, r²SCAN+rVV10's energy from the gas was off by 0.38 eV on average (70% of their mean size), and too low in 16. Against seven measured activation energies of eliminations from silanes, halodisilanes and germanes in the gas, r²SCAN+rVV10 with zero-point terms was off by 0.18 eV on average (8%), and missed our mark on the changes between like reactions (0.28 eV off, or about 100% of their mean size). On those molecules ωB97M-V (7%) and CCSD(T) (5%) met our marks. The highest step of one atom's removal didn't predict the measured activation energies of eight whole etches of Si and SiO₂, and missed our mark. Three of those, all by halogens or their atoms, had a stage for which no path to a stable product was found, and the other five were off by 0.8 eV on average (about 80%). RPBE has no dispersion term, so can put a state that dispersion binds, as it does a large adsorbed molecule, far too high. The methods' agreement is therefore also counted without it."], "members": [{"member": "F", "r²SCAN+rVV10": 1.56, "HSE06-D3(BJ)": 1.61, "rev-vdW-DF2": 1.46, "RPBE": 1.5, "ωB97M-V": 1.69}, {"member": "Cl", "note": "Its own record lists a doubt.", "r²SCAN+rVV10": 1.68, "HSE06-D3(BJ)": 1.84, "rev-vdW-DF2": 1.59, "RPBE": 2.33, "ωB97M-V": 1.9}], "agreement": {"margin": 0.03, "all methods but RPBE": {"on_each_member's_sign": {"agree": 2, "disagree": 0}, "on_each_pair's_order": {"agree": 1, "disagree": 0}}, "all methods": {"on_each_member's_sign": {"agree": 2, "disagree": 0}, "on_each_pair's_order": {"agree": 1, "disagree": 0}}, "HSE06-D3(BJ) against r²SCAN+rVV10": {"on_each_member's_sign": {"agree": 2, "disagree": 0}, "on_each_pair's_order": {"agree": 1, "disagree": 0}, "mean_difference": 0.105, "mean_absolute_difference_as_percent_of_the_mean_size": 6.5, "mean_absolute_difference_in_changes_between_members_as_percent_of_their_mean_size": 91.7}, "rev-vdW-DF2 against r²SCAN+rVV10": {"on_each_member's_sign": {"agree": 2, "disagree": 0}, "on_each_pair's_order": {"agree": 1, "disagree": 0}, "mean_difference": -0.095, "mean_absolute_difference_as_percent_of_the_mean_size": 5.9, "mean_absolute_difference_in_changes_between_members_as_percent_of_their_mean_size": 8.3}, "ωB97M-V against r²SCAN+rVV10": {"on_each_member's_sign": {"agree": 2, "disagree": 0}, "on_each_pair's_order": {"agree": 1, "disagree": 0}, "mean_difference": 0.175, "mean_absolute_difference_as_percent_of_the_mean_size": 10.8, "mean_absolute_difference_in_changes_between_members_as_percent_of_their_mean_size": 75.0}, "RPBE against r²SCAN+rVV10": {"on_each_member's_sign": {"agree": 2, "disagree": 0}, "on_each_pair's_order": {"agree": 1, "disagree": 0}, "mean_difference": 0.295, "mean_absolute_difference_as_percent_of_the_mean_size": 21.9, "mean_absolute_difference_in_changes_between_members_as_percent_of_their_mean_size": 591.7}}}, {"quantity": "the saddle's energy from the gas, in eV", "methods_and_checks": ["Plane-wave PAW DFT on slabs in the DFT code, with no zero-point terms. A learned potential proposed the structures, r²SCAN+rVV10 converged them, and any other method is a single point on those. Where 17 saddles from the same search were set against experiments, mostly for small molecules on silicon and metals, r²SCAN+rVV10's energy from the gas was off by 0.38 eV on average (70% of their mean size), and too low in 16. Against seven measured activation energies of eliminations from silanes, halodisilanes and germanes in the gas, r²SCAN+rVV10 with zero-point terms was off by 0.18 eV on average (8%), and missed our mark on the changes between like reactions (0.28 eV off, or about 100% of their mean size). On those molecules ωB97M-V (7%) and CCSD(T) (5%) met our marks. The highest step of one atom's removal didn't predict the measured activation energies of eight whole etches of Si and SiO₂, and missed our mark. Three of those, all by halogens or their atoms, had a stage for which no path to a stable product was found, and the other five were off by 0.8 eV on average (about 80%). RPBE has no dispersion term, so can put a state that dispersion binds, as it does a large adsorbed molecule, far too high. The methods' agreement is therefore also counted without it."], "members": [{"member": "F", "r²SCAN+rVV10": 1.14, "HSE06-D3(BJ)": 1.29, "rev-vdW-DF2": 1.13, "RPBE": 1.5, "ωB97M-V": 1.28}, {"member": "Cl", "note": "Its own record lists a doubt.", "r²SCAN+rVV10": 1.53, "HSE06-D3(BJ)": 1.67, "rev-vdW-DF2": 1.45, "RPBE": 2.33, "ωB97M-V": 1.75}], "agreement": {"margin": 0.03, "all methods but RPBE": {"on_each_member's_sign": {"agree": 2, "disagree": 0}, "on_each_pair's_order": {"agree": 1, "disagree": 0}}, "all methods": {"on_each_member's_sign": {"agree": 2, "disagree": 0}, "on_each_pair's_order": {"agree": 1, "disagree": 0}}, "HSE06-D3(BJ) against r²SCAN+rVV10": {"on_each_member's_sign": {"agree": 2, "disagree": 0}, "on_each_pair's_order": {"agree": 1, "disagree": 0}, "mean_difference": 0.145, "mean_absolute_difference_as_percent_of_the_mean_size": 10.9, "mean_absolute_difference_in_changes_between_members_as_percent_of_their_mean_size": 2.6}, "rev-vdW-DF2 against r²SCAN+rVV10": {"on_each_member's_sign": {"agree": 2, "disagree": 0}, "on_each_pair's_order": {"agree": 1, "disagree": 0}, "mean_difference": -0.045, "mean_absolute_difference_as_percent_of_the_mean_size": 3.4, "mean_absolute_difference_in_changes_between_members_as_percent_of_their_mean_size": 17.9}, "ωB97M-V against r²SCAN+rVV10": {"on_each_member's_sign": {"agree": 2, "disagree": 0}, "on_each_pair's_order": {"agree": 1, "disagree": 0}, "mean_difference": 0.18, "mean_absolute_difference_as_percent_of_the_mean_size": 13.5, "mean_absolute_difference_in_changes_between_members_as_percent_of_their_mean_size": 20.5}, "RPBE against r²SCAN+rVV10": {"on_each_member's_sign": {"agree": 2, "disagree": 0}, "on_each_pair's_order": {"agree": 1, "disagree": 0}, "mean_difference": 0.58, "mean_absolute_difference_as_percent_of_the_mean_size": 43.4, "mean_absolute_difference_in_changes_between_members_as_percent_of_their_mean_size": 112.8}}}, {"quantity": "the adsorption energy, in eV", "methods_and_checks": ["Plane-wave PAW DFT on slabs in the DFT code, with no zero-point terms. A learned potential proposed the structures, r²SCAN+rVV10 converged them, and any other method is a single point on those. Where 17 saddles from the same search were set against experiments, mostly for small molecules on silicon and metals, r²SCAN+rVV10's energy from the gas was off by 0.38 eV on average (70% of their mean size), and too low in 16. Against seven measured activation energies of eliminations from silanes, halodisilanes and germanes in the gas, r²SCAN+rVV10 with zero-point terms was off by 0.18 eV on average (8%), and missed our mark on the changes between like reactions (0.28 eV off, or about 100% of their mean size). On those molecules ωB97M-V (7%) and CCSD(T) (5%) met our marks. The highest step of one atom's removal didn't predict the measured activation energies of eight whole etches of Si and SiO₂, and missed our mark. Three of those, all by halogens or their atoms, had a stage for which no path to a stable product was found, and the other five were off by 0.8 eV on average (about 80%). RPBE has no dispersion term, so can put a state that dispersion binds, as it does a large adsorbed molecule, far too high. The methods' agreement is therefore also counted without it."], "members": [{"member": "F", "r²SCAN+rVV10": -0.42, "HSE06-D3(BJ)": -0.32, "rev-vdW-DF2": -0.33, "RPBE": 0.0, "ωB97M-V": -0.41}, {"member": "Cl", "note": "Its own record lists a doubt.", "r²SCAN+rVV10": -0.15, "HSE06-D3(BJ)": -0.17, "rev-vdW-DF2": -0.14, "RPBE": 0.05, "ωB97M-V": -0.15}], "agreement": {"margin": 0.03, "all methods but RPBE": {"on_each_member's_sign": {"agree": 2, "disagree": 0}, "on_each_pair's_order": {"agree": 1, "disagree": 0}}, "all methods": {"on_each_member's_sign": {"agree": 0, "disagree": 1, "too_close_to_tell": 1}, "on_each_pair's_order": {"agree": 1, "disagree": 0}}, "HSE06-D3(BJ) against r²SCAN+rVV10": {"on_each_member's_sign": {"agree": 2, "disagree": 0}, "on_each_pair's_order": {"agree": 1, "disagree": 0}, "mean_difference": 0.04, "mean_absolute_difference_as_percent_of_the_mean_size": 21.1, "mean_absolute_difference_in_changes_between_members_as_percent_of_their_mean_size": 44.4}, "rev-vdW-DF2 against r²SCAN+rVV10": {"on_each_member's_sign": {"agree": 2, "disagree": 0}, "on_each_pair's_order": {"agree": 1, "disagree": 0}, "mean_difference": 0.05, "mean_absolute_difference_as_percent_of_the_mean_size": 17.5, "mean_absolute_difference_in_changes_between_members_as_percent_of_their_mean_size": 29.6}, "ωB97M-V against r²SCAN+rVV10": {"on_each_member's_sign": {"agree": 2, "disagree": 0}, "on_each_pair's_order": {"agree": 1, "disagree": 0}, "mean_difference": 0.005, "mean_absolute_difference_as_percent_of_the_mean_size": 1.8, "mean_absolute_difference_in_changes_between_members_as_percent_of_their_mean_size": 3.7}, "RPBE against r²SCAN+rVV10": {"on_each_member's_sign": {"agree": 0, "disagree": 1, "too_close_to_tell": 1}, "on_each_pair's_order": {"agree": 1, "disagree": 0}, "mean_difference": 0.31, "mean_absolute_difference_as_percent_of_the_mean_size": 108.8, "mean_absolute_difference_in_changes_between_members_as_percent_of_their_mean_size": 81.5}}}, {"quantity": "the reaction energy, in eV", "methods_and_checks": ["Plane-wave PAW DFT on slabs in the DFT code, with no zero-point terms. A learned potential proposed the structures, r²SCAN+rVV10 converged them, and any other method is a single point on those. Where 17 saddles from the same search were set against experiments, mostly for small molecules on silicon and metals, r²SCAN+rVV10's energy from the gas was off by 0.38 eV on average (70% of their mean size), and too low in 16. Against seven measured activation energies of eliminations from silanes, halodisilanes and germanes in the gas, r²SCAN+rVV10 with zero-point terms was off by 0.18 eV on average (8%), and missed our mark on the changes between like reactions (0.28 eV off, or about 100% of their mean size). On those molecules ωB97M-V (7%) and CCSD(T) (5%) met our marks. The highest step of one atom's removal didn't predict the measured activation energies of eight whole etches of Si and SiO₂, and missed our mark. Three of those, all by halogens or their atoms, had a stage for which no path to a stable product was found, and the other five were off by 0.8 eV on average (about 80%). RPBE has no dispersion term, so can put a state that dispersion binds, as it does a large adsorbed molecule, far too high. The methods' agreement is therefore also counted without it."], "members": [{"member": "F", "r²SCAN+rVV10": -1.7, "HSE06-D3(BJ)": -1.42, "rev-vdW-DF2": -1.47, "RPBE": -0.91, "ωB97M-V": -1.74}, {"member": "Cl", "note": "Its own record lists a doubt. It's to the lowest product found. The path's own is -0.12 eV in r²SCAN+rVV10. ", "r²SCAN+rVV10": -0.36, "HSE06-D3(BJ)": -0.34, "rev-vdW-DF2": -0.26, "RPBE": 0.68, "ωB97M-V": -0.52}], "agreement": {"margin": 0.03, "all methods but RPBE": {"on_each_member's_sign": {"agree": 2, "disagree": 0}, "on_each_pair's_order": {"agree": 1, "disagree": 0}}, "all methods": {"on_each_member's_sign": {"agree": 1, "disagree": 1}, "on_each_pair's_order": {"agree": 1, "disagree": 0}}, "HSE06-D3(BJ) against r²SCAN+rVV10": {"on_each_member's_sign": {"agree": 2, "disagree": 0}, "on_each_pair's_order": {"agree": 1, "disagree": 0}, "mean_difference": 0.15, "mean_absolute_difference_as_percent_of_the_mean_size": 14.6, "mean_absolute_difference_in_changes_between_members_as_percent_of_their_mean_size": 19.4}, "rev-vdW-DF2 against r²SCAN+rVV10": {"on_each_member's_sign": {"agree": 2, "disagree": 0}, "on_each_pair's_order": {"agree": 1, "disagree": 0}, "mean_difference": 0.165, "mean_absolute_difference_as_percent_of_the_mean_size": 16.0, "mean_absolute_difference_in_changes_between_members_as_percent_of_their_mean_size": 9.7}, "ωB97M-V against r²SCAN+rVV10": {"on_each_member's_sign": {"agree": 2, "disagree": 0}, "on_each_pair's_order": {"agree": 1, "disagree": 0}, "mean_difference": -0.1, "mean_absolute_difference_as_percent_of_the_mean_size": 9.7, "mean_absolute_difference_in_changes_between_members_as_percent_of_their_mean_size": 9.0}, "RPBE against r²SCAN+rVV10": {"on_each_member's_sign": {"agree": 1, "disagree": 1}, "on_each_pair's_order": {"agree": 1, "disagree": 0}, "mean_difference": 0.915, "mean_absolute_difference_as_percent_of_the_mean_size": 88.8, "mean_absolute_difference_in_changes_between_members_as_percent_of_their_mean_size": 18.7}}}]}